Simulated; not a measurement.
{"material": "amorphous Ta₀.₉Nb₀.₁O₂.₅ on GaN", "family": "amorphous insulators on GaN and silicon carbide", "design": {"channel": "GaN", "host": "Ta", "guest": "Nb", "share": 0.1, "nitrogen": 0}, "what": "one cell of amorphous Ta₀.₉Nb₀.₁O₂.₅", "formula": "Nb3Ta25O70", "method": "Quenched from the melt with the learned potential PET-MAD, which also gave the vibrations, and relaxed with its cell in r²SCAN (our DFT code). The gap with vibrations is from one snapshot, so its difference from the gap at rest is noisy. A gap is at Γ. It passes over one filled level for every 20 anions, and up to as many empty ones that are spread over fewer than ten atoms. The optical permittivity is from r²SCAN in VASP.", "check_against_measurements": {"summary": "Barriers for holes were compared with 18 photoemission values from three groups, mostly of simple oxides on GaN. A change of insulator within one group's values was 0.63 eV off, against 1.03 eV for predicting no change, but among the metal oxides alone it was hardly better than predicting no change. Barriers for electrons failed the same check (1.6 eV off, no better than no change), and oxynitrides, the interface's own dipole and the other properties are unchecked.", "properties": {"barrier for holes": {"bar": "missed, with an error in a change of 0.63 eV, where 0.5 was allowed and predicting no change gives 1.03", "least_change_taken_as_resolved": "0.65 eV"}}, "failed": {"barrier for electrons": "an error in a change of 1.63 eV, against a bar of 0.50 and 1.60 for predicting no change"}}, "known_limit": "Against 12 measured cases on GaN and SiC, ten of this method's conduction edges were within about 0.8 eV, as often high as low. MgO's was about 3 eV too low, and that of an oxide of Al and Ti 1.5 eV too high. So a change in the barrier for electrons between insulators was no better than predicting none.", "caveats": ["By our own rule, a cell is partly crystallised if its cations' strongest Bragg peak is over half a perfect crystal's. Glassy ones have 0.15 to 0.4 of it, and some lie between.", "The hybrid's gaps of these glasses can miss those of real films by about 2 eV either way. Silica's is 9.9 eV against a measured 8.9 (Afanas'ev and Stesmans, 2000), and MgO's barriers on GaN are 2.3 eV for holes and 0.1 for electrons, against a measured 1.2 and 2.8 (Supardan and colleagues, 2019)."], "quench_ps": 13.8, "partly_crystallised": false, "density_g_cm3": 6.526, "optical_permittivity_zz": 4.032, "gap_ev": {"r2scan": 3.773, "hse06": 4.817, "dielectric_dependent_pbe0": 5.565, "dielectric_dependent_pbe0_with_vibrations": 5.335}, "cations": {"Nb": {"anions_around": 5.667, "median_bond_angstrom": 1.94}, "Ta": {"anions_around": 5.56, "median_bond_angstrom": 1.953}}, "largest_force_left_ev_angstrom": 0.015, "structure_from_learned_potential": {"lattice_angstrom": [[11.446, 0.0, 0.0], [0.0, 11.446, 0.0], [0.0, 0.0, 11.446]], "sites_fractional": [["O", 0.2874, 0.726, 0.7748], ["Ta", 0.6189, 0.4564, 0.5515], ["Ta", 0.4267, 0.2824, 0.1733], ["Ta", 0.1671, 0.7138, 0.0712], ["O", 0.2818, 0.6565, 0.5531], ["O", 0.1498, 0.0234, 0.8594], ["O", 0.8371, 0.6513, 0.7895], ["Ta", 0.8619, 0.8067, 0.7635], ["Ta", 0.2416, 0.7219, 0.4061], ["O", 0.221, 0.8692, 0.4598], ["O", 0.4725, 0.2752, 0.7903], ["O", 0.1174, 0.1832, 0.9866], ["Ta", 0.3121, 0.9995, 0.5415], ["Ta", 0.0544, 0.1741, 0.8065], ["O", 0.9155, 0.4911, 0.9596], ["O", 0.4999, 0.1021, 0.1604], ["O", 0.0035, 0.9689, 0.3658], ["O", 0.9216, 0.0994, 0.872], ["Ta", 0.7117, 0.1222, 0.5465], ["O", 0.6926, 0.9799, 0.0622], ["Ta", 0.5412, 0.0018, 0.9907], ["Nb", 0.0615, 0.9119, 0.222], ["O", 0.0212, 0.7883, 0.1115], ["O", 0.1771, 0.0101, 0.1646], ["O", 0.7267, 0.8443, 0.6751], ["O", 0.8155, 0.1899, 0.0592], ["O", 0.0255, 0.5354, 0.7176], ["O", 0.4869, 0.4028, 0.2982], ["O", 0.4058, 0.0145, 0.3953], ["Ta", 0.8363, 0.3611, 0.0587], ["O", 0.9458, 0.9952, 0.1227], ["O", 0.0971, 0.6389, 0.392], ["Ta", 0.1111, 0.499, 0.2964], ["O", 0.4797, 0.3396, 0.5322], ["O", 0.6021, 0.017, 0.6008], ["O", 0.3279, 0.3959, 0.1177], ["Ta", 0.8469, 0.3651, 0.3925], ["O", 0.228, 0.941, 0.677], ["O", 0.7429, 0.3454, 0.9164], ["O", 0.2157, 0.8632, 0.9803], ["O", 0.9205, 0.7339, 0.5945], ["Ta", 0.3573, 0.3669, 0.4208], ["O", 0.8334, 0.8915, 0.8978], ["O", 0.996, 0.3383, 0.0941], ["O", 0.182, 0.7927, 0.2449], ["Ta", 0.6379, 0.4555, 0.2204], ["O", 0.5667, 0.6085, 0.1877], ["O", 0.2543, 0.3335, 0.5436], ["Nb", 0.8404, 0.0376, 0.0091], ["O", 0.1292, 0.5661, 0.1525], ["O", 0.3678, 0.136, 0.6153], ["O", 0.5727, 0.3383, 0.1135], ["O", 0.2193, 0.2394, 0.7748], ["O", 0.6375, 0.3998, 0.702], ["O", 0.6061, 0.142, 0.9227], ["O", 0.3879, 0.7228, 0.3273], ["O", 0.9026, 0.4556, 0.5213], ["O", 0.6512, 0.0937, 0.3835], ["Ta", 0.1679, 0.3185, 0.085], ["O", 0.6944, 0.4741, 0.384], ["O", 0.2927, 0.1914, 0.0968], ["O", 0.2722, 0.5023, 0.3679], ["O", 0.1177, 0.6458, 0.9307], ["O", 0.9538, 0.2317, 0.4103], ["Ta", 0.384, 0.6211, 0.6742], ["Ta", 0.4685, 0.7381, 0.1832], ["Ta", 0.6397, 0.2685, 0.8155], ["O", 0.7231, 0.1811, 0.7063], ["O", 0.7492, 0.499, 0.1064], ["Ta", 0.1857, 0.8525, 0.8052], ["O", 0.7237, 0.2898, 0.4987], ["O", 0.8514, 0.0457, 0.5317], ["Ta", 0.3426, 0.2903, 0.6875], ["O", 0.174, 0.4169, 0.9529], ["Ta", 0.013, 0.0973, 0.4826], ["O", 0.0323, 0.8244, 0.7714], ["Ta", 0.5342, 0.0177, 0.3014], ["O", 0.5624, 0.862, 0.2752], ["O", 0.777, 0.3332, 0.2364], ["Ta", 0.5631, 0.8705, 0.6897], ["O", 0.3788, 0.0452, 0.955], ["O", 0.0048, 0.326, 0.8205], ["O", 0.1751, 0.0902, 0.4773], ["O", 0.4897, 0.8579, 0.0662], ["O", 0.5487, 0.9287, 0.8394], ["O", 0.3337, 0.6879, 0.1003], ["O", 0.5194, 0.712, 0.7217], ["O", 0.3504, 0.4699, 0.7223], ["O", 0.7244, 0.5777, 0.5927], ["O", 0.9514, 0.4644, 0.3067], ["Ta", 0.2269, 0.0501, 0.0084], ["Ta", 0.8867, 0.5848, 0.6307], ["Nb", 0.046, 0.4918, 0.8743], ["O", 0.4281, 0.8832, 0.5924], ["O", 0.1508, 0.341, 0.253], ["O", 0.4925, 0.5606, 0.5506], ["O", 0.0257, 0.1338, 0.6475], ["O", 0.3552, 0.2358, 0.3226]]}, "structure_after_r2scan": {"lattice_angstrom": [[11.522, 0.12, -0.339], [0.12, 11.233, -0.007], [-0.339, -0.007, 11.653]], "sites_fractional": [["O", 0.2674, 0.7148, 0.7913], ["Ta", 0.6449, 0.4197, 0.56], ["Ta", 0.4391, 0.2933, 0.1522], ["Ta", 0.1554, 0.718, 0.078], ["O", 0.3054, 0.6504, 0.5489], ["O", 0.1423, 0.0303, 0.8591], ["O", 0.8762, 0.6449, 0.7931], ["Ta", 0.8566, 0.8048, 0.7632], ["Ta", 0.252, 0.7302, 0.4037], ["O", 0.2196, 0.8716, 0.4701], ["O", 0.4649, 0.2674, 0.8316], ["O", 0.1143, 0.1931, 0.9794], ["Ta", 0.3011, 0.006, 0.5602], ["Ta", 0.0342, 0.184, 0.8074], ["O", 0.9027, 0.4956, 0.9573], ["O", 0.5042, 0.1114, 0.1406], ["O", 0.0038, 0.98, 0.3613], ["O", 0.9086, 0.1114, 0.8744], ["Ta", 0.6827, 0.1289, 0.541], ["O", 0.6961, 0.9692, 0.0684], ["Ta", 0.5417, 0.9948, 0.9966], ["Nb", 0.0589, 0.9291, 0.2199], ["O", 0.0158, 0.7906, 0.124], ["O", 0.1762, 0.0226, 0.163], ["O", 0.7099, 0.8112, 0.6828], ["O", 0.8103, 0.1956, 0.064], ["O", 0.0448, 0.5382, 0.7066], ["O", 0.5012, 0.4038, 0.2803], ["O", 0.3882, 0.0406, 0.4289], ["Ta", 0.8363, 0.3687, 0.0567], ["O", 0.9456, 0.0021, 0.1132], ["O", 0.1243, 0.6259, 0.3891], ["Ta", 0.1288, 0.4854, 0.2932], ["O", 0.5584, 0.2647, 0.5045], ["O", 0.6065, 0.0029, 0.6037], ["O", 0.3282, 0.4065, 0.103], ["Ta", 0.8578, 0.378, 0.3832], ["O", 0.2283, 0.9295, 0.6917], ["O", 0.7379, 0.3454, 0.9132], ["O", 0.2006, 0.8686, 0.9887], ["O", 0.9051, 0.745, 0.5927], ["Ta", 0.4112, 0.3619, 0.4271], ["O", 0.8277, 0.8947, 0.8913], ["O", 0.995, 0.342, 0.0871], ["O", 0.1851, 0.8038, 0.2501], ["Ta", 0.6455, 0.4673, 0.2168], ["O", 0.5725, 0.624, 0.1952], ["O", 0.3291, 0.3177, 0.5534], ["Nb", 0.8245, 0.0442, 0.004], ["O", 0.1406, 0.5623, 0.154], ["O", 0.3674, 0.1224, 0.6614], ["O", 0.5765, 0.3547, 0.0963], ["O", 0.2002, 0.2514, 0.7735], ["O", 0.6001, 0.3912, 0.706], ["O", 0.6356, 0.1177, 0.9161], ["O", 0.3906, 0.7061, 0.329], ["O", 0.9294, 0.4874, 0.4926], ["O", 0.6287, 0.0831, 0.3787], ["Ta", 0.169, 0.3285, 0.0745], ["O", 0.7099, 0.4801, 0.3768], ["O", 0.2967, 0.1995, 0.083], ["O", 0.285, 0.4555, 0.3698], ["O", 0.0958, 0.6645, 0.9342], ["O", 0.9633, 0.2386, 0.4116], ["Ta", 0.3623, 0.6256, 0.6974], ["Ta", 0.4593, 0.7459, 0.1842], ["Ta", 0.6333, 0.2599, 0.8221], ["O", 0.7051, 0.1855, 0.6998], ["O", 0.7529, 0.5098, 0.1077], ["Ta", 0.1699, 0.8579, 0.8142], ["O", 0.7685, 0.3036, 0.5103], ["O", 0.8313, 0.0617, 0.517], ["Ta", 0.3392, 0.2838, 0.7176], ["O", 0.1524, 0.4363, 0.9464], ["Ta", 0.9942, 0.0986, 0.4891], ["O", 0.0192, 0.8476, 0.7604], ["Ta", 0.4868, 0.0577, 0.3072], ["O", 0.4846, 0.8985, 0.2647], ["O", 0.7826, 0.3374, 0.2333], ["Ta", 0.5537, 0.8644, 0.6945], ["O", 0.3743, 0.0313, 0.9605], ["O", 0.9846, 0.3402, 0.811], ["O", 0.1599, 0.092, 0.5087], ["O", 0.5061, 0.8438, 0.0576], ["O", 0.5381, 0.9227, 0.8404], ["O", 0.326, 0.6975, 0.1008], ["O", 0.5082, 0.6938, 0.718], ["O", 0.3501, 0.4652, 0.7321], ["O", 0.7478, 0.539, 0.6153], ["O", 0.9711, 0.4538, 0.2931], ["Ta", 0.2243, 0.0553, 0.0089], ["Ta", 0.9061, 0.5867, 0.6192], ["Nb", 0.0242, 0.5111, 0.8685], ["O", 0.4194, 0.8774, 0.5985], ["O", 0.1613, 0.3262, 0.2364], ["O", 0.5018, 0.4872, 0.4977], ["O", 0.0033, 0.1355, 0.6533], ["O", 0.4048, 0.2233, 0.3052]]}, "run_times": ["r²SCAN and HSE06 on the channel's crystal in our DFT code (4 atoms): 11 s on 16 vCPUs (Intel Xeon).", "melt, quench and vibrations of the glass with PET-MAD, 6 runs (98 atoms): 965 to 2,458 s each on 4 vCPUs (AMD EPYC, Intel Xeon).", "r²SCAN relaxation of the glass in our DFT code, 6 runs (98 atoms): 195 to 579 s each on 16 vCPUs (AMD EPYC, Intel Xeon).", "levels of the glass in our DFT code, once with HSE06 and twice with dielectric-dependent PBE0, 6 runs (98 atoms): 255 to 442 s each on 16 vCPUs (AMD EPYC, Intel Xeon).", "melt and quench of the insulator on the channel with PET-MAD, 10 runs (282 atoms): 638 to 1,809 s each on 16 vCPUs (AMD EPYC, Intel Xeon).", "r²SCAN relaxation of the stack in our DFT code, 10 runs (372 atoms): 343 to 1,352 s each on 16 vCPUs (AMD EPYC, Intel Xeon)."]}